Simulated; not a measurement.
{"formula": "BaAu2SnGe", "space_group": "P4/nmm", "property": "orbital make-up of the electronic states", "method": {"name": "r²SCAN, with Löwdin's projections of the states", "program": "our DFT code", "known_error": "In our tests on 61 crystals, our DFT code and VASP agreed within 0.05 eV on a centre and 1 point on a share nine times in ten, but another choice of orbitals often changes a share by 10 to 60% of itself, and typically moves a centre by 0.1 eV, or by 0.3 for an early metal's d and 0.7 for a metal's p."}, "notes": ["Our DFT code projects the states on free atoms' orbitals, made orthogonal by Löwdin's method, and our own script averages over energy, so counts and shares are approximate.", "A shell's centre is the mean energy of the middle 80% of its filled states, over all its element's atoms, and its marks are the means around their 10% and 90% points. Its count includes its share of the bonds, so a formally empty shell has one too.", "Energies are from the Fermi level, and states are counted down to −12 eV, or −17 for Ba 5p, Sn 5s, Sn 5p, Ge 4s and Ge 4p. A shell may have gaps between its marks, so its centre is a mean and needn't be a level. Weight in a distant band can pull a mark far out, and the centre too.", "Densities of states are of both spins, and are converged to about 5%, except beside narrow peaks and in dips. Those at the Fermi level are averaged over about 0.1 eV, so beside a steep edge they take in its tail.", "The rest of the states lies in shells that aren't named, such as most elements' outer s, or in no orbital, as between the atoms. Most metals' empty p shells aren't projected on, so their neighbours' counts and shares take in part of that weight.", "The empty d shell of Ba is projected on for the shares, and not for the counts.", "The d shell of Ba is wide enough to take in part of the neighbours' states, so its weight at the Fermi level can be too high.", "These states are calculated without spin–orbit coupling, which would split Au 5d, Ba 5p and Sn 5p."], "structure": {"origin_choice": 2, "cell": {"a": 4.764, "c": 10.833}, "sites": [["Ba", "2c", 0.25, 0.25, 0.2575], ["Au", "2a", 0.75, 0.25, 0], ["Au", "2c", 0.25, 0.25, 0.6088], ["Sn", "2c", 0.25, 0.25, 0.8673], ["Ge", "2b", 0.75, 0.25, 0.5]], "relaxed_in": "r²SCAN", "starting_structure": "a calculated one from the Open Quantum Materials Database"}, "values": {"filled_shells": {"Ba 5p": {"electrons_per_atom": 6.0, "centre_eV": -13.54, "lower_mark_eV": -13.7, "upper_mark_eV": -12.8}, "Au 5d": {"electrons_per_atom": 9.6, "centre_eV": -4.86, "lower_mark_eV": -5.9, "upper_mark_eV": -3.5}, "Sn 5s": {"electrons_per_atom": 1.7, "centre_eV": -7.32, "lower_mark_eV": -9.1, "upper_mark_eV": -2.1}, "Sn 5p": {"electrons_per_atom": 3.2, "centre_eV": -2.7, "lower_mark_eV": -5.9, "upper_mark_eV": -0.3}, "Ge 4s": {"electrons_per_atom": 1.7, "centre_eV": -8.21, "lower_mark_eV": -10.4, "upper_mark_eV": -2.5}, "Ge 4p": {"electrons_per_atom": 3.1, "centre_eV": -2.95, "lower_mark_eV": -6.9, "upper_mark_eV": -0.5}}, "states_at_the_fermi_level_per_eV_per_atom": 0.45, "mean_states_per_eV_per_atom_in_ranges_from_the_fermi_level": {"−1.5 to 0 eV": 0.49, "−0.3 to 0 eV": 0.47, "0 to 0.3 eV": 0.43, "0 to 1.5 eV": 0.33}, "shares_at_the_fermi_level_percent": {"Sn 5p": 30, "Ba 5d": 22, "Ge 4p": 21, "Au 5d": 11, "Ge 4s": 3, "Sn 5s": 2, "the rest": 10}, "states_at_the_fermi_level_per_eV_per_atom_of_its_element": {"Ba 5d": 0.5, "Au 5d": 0.12, "Sn 5s": 0.036, "Sn 5p": 0.68, "Ge 4s": 0.072, "Ge 4p": 0.47}}, "ground_state": {"method": "r²SCAN", "program": "our DFT code", "energy_above_hull_meV_per_atom": 7, "magnetic_order": "none"}, "notes_on_the_results": {"notes": ["Within 1.5 eV of the Fermi level the density of states, per eV and atom and averaged over about 0.1 eV, is highest (0.56) at −0.95 eV. It stays above half of that from −2.83 to +0.53 eV, which reaches beyond those 1.5 eV. Within 1.5 eV of the Fermi level it is lowest (0.25) at +0.90 eV."]}, "run_times": {"this_property": ["Our DFT code, r²SCAN single point with density of states, 2 runs (10 atoms, 256 k-points, 1,176-point k-mesh for the density of states): 32 to 38 s each on 16 vCPUs (Intel Xeon).", "Of these, the runs added for the analysis of the shells (methods run: r²SCAN) used 10 vCPU-minutes.", "Of these, the runs added for the analysis of the Fermi level (methods run: r²SCAN) used 8.5 vCPU-minutes.", "A calculation may also rest on runs that weren't added for it."]}}